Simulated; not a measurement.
{"formula": "Zr3NbCu2", "space_group": "P4/mmm", "property": "orbital make-up of the electronic states", "method": {"name": "r²SCAN, with Löwdin's projections of the states", "program": "our DFT code", "known_error": "In our tests on 61 crystals, our DFT code and VASP agreed within 0.05 eV on a centre and 1 point on a share nine times in ten, but another choice of orbitals often changes a share by 10 to 60% of itself, and typically moves a centre by 0.1 eV, or by 0.3 for an early metal's d and 0.7 for a metal's p."}, "notes": ["Our DFT code projects the states on free atoms' orbitals, made orthogonal by Löwdin's method, and our own script averages over energy, so counts and shares are approximate.", "A shell's centre is the mean energy of the middle 80% of its filled states, over all its element's atoms, and its marks are the means around their 10% and 90% points. Its count includes its share of the bonds, so a formally empty shell has one too.", "Energies are from the Fermi level, and states are counted down to −12 eV, or −17 for Zr 4d and Nb 4d. A shell may have gaps between its marks, so its centre is a mean and needn't be a level. Weight in a distant band can pull a mark far out, and the centre too.", "Densities of states are of both spins, and are converged to about 5%, except beside narrow peaks and in dips. Those at the Fermi level are averaged over about 0.1 eV, so beside a steep edge they take in its tail.", "The rest of the states lies in shells that aren't named, such as most elements' outer s, or in no orbital, as between the atoms. Most metals' empty p shells aren't projected on, so their neighbours' counts and shares take in part of that weight.", "The remaining notes are on the crystal's structure and ground state.", "r²SCAN can give a metal moments that are too large, or that the real one lacks, and can choose the wrong order."], "caution": "The crystal's structure or ground state is in some doubt; see the notes after the results.", "values": {"filled_shells": {"Zr 4d": {"electrons_per_atom": 3.2, "centre_eV": -1.8, "lower_mark_eV": -4.0, "upper_mark_eV": -0.3}, "Nb 4d": {"electrons_per_atom": 4.4, "centre_eV": -1.46, "lower_mark_eV": -3.1, "upper_mark_eV": -0.3}, "Cu 3d": {"electrons_per_atom": 9.6, "centre_eV": -3.35, "lower_mark_eV": -3.9, "upper_mark_eV": -2.5}}, "states_at_the_fermi_level_per_eV_per_atom": 1.0, "mean_states_per_eV_per_atom_in_ranges_from_the_fermi_level": {"−1.5 to 0 eV": 1.0, "−0.3 to 0 eV": 1.02, "0 to 0.3 eV": 0.93, "0 to 1.5 eV": 0.8}, "shares_at_the_fermi_level_percent": {"Zr 4d": 54, "Nb 4d": 25, "Cu 3d": 5, "the rest": 16}, "states_at_the_fermi_level_per_eV_per_atom_of_its_element": {"Zr 4d": 1.08, "Nb 4d": 1.48, "Cu 3d": 0.14}}, "structure": {"cell": {"a": 3.294, "c": 10.177}, "sites": [["Zr", "1a", 0, 0, 0], ["Zr", "2g", 0, 0, 0.3234], ["Nb", "1d", 0.5, 0.5, 0.5], ["Cu", "2h", 0.5, 0.5, 0.1662]], "relaxed_in": "r²SCAN", "starting_structure": "a calculated one from the Alexandria database"}, "ground_state": {"method": "r²SCAN", "program": "our DFT code", "energy_above_hull_meV_per_atom": 88, "magnetic_order": "antiferromagnetic", "kind_of_order_is_decided_in_this_method": false}, "notes_on_the_results": {"notes": ["Within 1.5 eV of the Fermi level the density of states, per eV and atom and averaged over about 0.1 eV, is highest (1.14) at +0.50 eV. Within 1.5 eV of the Fermi level it is lowest (0.53) at +0.90 eV.", "The remaining notes are on the crystal's structure and ground state.", "The magnetic order is undecided, since the lowest states are too close to rank with confidence."]}, "run_times": {"this_property": ["Our DFT code, r²SCAN single point with density of states (12 atoms, 363 k-points, 1,600-point k-mesh for the density of states, spin-polarised): 32 s on 16 vCPUs (AMD EPYC)."]}}